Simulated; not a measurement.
{"formula": "GaSiAsTe", "space_group": "P3m1", "property": "spin–orbit splittings at the band edges", "method": {"name": "r²SCAN with spin–orbit coupling", "program": "dft", "known_error": "In our tests on 11 semiconductors with no atom heavier than tellurium, r²SCAN's split-off energies were typically 5% under the measured ones (in Carrier and Wei, arXiv:cond-mat/0403409), while its gaps are usually too narrow, and its spin splittings have had only one test against measurement (Sakano et al., arXiv:1205.3005)."}, "notes": ["The bands, and so the gap, were made self-consistent with spin–orbit coupling, with no atom moved."], "caution": "Some of these results are doubtful; see the notes after them.", "structure": {"cell": {"a": 3.864, "c": 8.142}, "sites": [["Ga", "1a", 0, 0, 0], ["Si", "1a", 0, 0, 0.2915], ["As", "1b", "1/3", "2/3", 0.417], ["Te", "1c", "2/3", "1/3", 0.8356]], "relaxed_in": "r²SCAN+rVV10", "starting_structure": "a calculated one from the Alexandria database"}, "values": {"r²SCAN_gap_without_the_coupling_eV": 0.51, "r²SCAN_gap_with_the_coupling_eV": 0.45, "valence_top_at": "A", "conduction_bottom_at": "A", "valence_spin_splitting_meV": 0, "valence_spin_splitting_coefficient_α_eV_Å": 0.13, "conduction_spin_splitting_meV": 0, "conduction_spin_splitting_coefficient_α_eV_Å": 0.26}, "ground_state": {"method": "r²SCAN+rVV10", "program": "dft", "energy_above_hull_meV_per_atom": 93, "magnetic_order": "none"}, "notes_on_the_results": {"notes": ["r²SCAN's gap with the coupling, 0.45 eV, is well under HSE06's with spin–orbit coupling, 0.77, which can make the spin splittings many times too large.", "Without the coupling, the valence edge at A has three levels within 848 meV. With it, the second pair of levels there lies 616 meV lower than the first, and the third 1.29 eV lower. The closest fit to one threefold level has a split-off energy of 786 meV. That doesn't count as a value, since levels so far apart may be unrelated, and fit by chance.", "Without the coupling, the conduction edge isn't a threefold level that lies clear of the other bands, so it gets no split-off energy.", "Spins at the valence edge: the band's two branches lie within 1 meV of each other. Near A they part by 2αk, with a linear coefficient α of 0.13 eV Å across [0 0 1] and next to nothing along it. The spins circle round the point at right angles to k, in Rashba's pattern. Their component along any one axis makes up at most 50% of their squared length, with each direction of k weighted by its splitting squared. Rashba's pattern makes up 100% of the spins' squared length, with the same weights.", "Spins at the conduction edge: the band's two branches lie within 1 meV of each other. Near A they part by 2αk, with a linear coefficient α of 0.26 eV Å across [0 0 1] and next to nothing along it. The spins circle round the point at right angles to k, in Rashba's pattern. Their component along any one axis makes up at most 50% of their squared length, with each direction of k weighted by its splitting squared. Rashba's pattern makes up 100% of the spins' squared length, with the same weights.", "The remaining notes are on the crystal's structure and ground state.", "In r²SCAN+rVV10, a gap as narrow as this crystal's is often half the real one, or less."]}, "run_times": {"this_property": ["r²SCAN single point, 2 runs (4 atoms): 8 s (108 k-points) and 10 s (450 k-points) on 4 vCPUs (Intel Xeon).", "r²SCAN single point with band energies, 3 runs (4 atoms, 243 k-points): from 11 s (bands at 22 k-points) to 18 s (bands at 139 k-points) on 4 vCPUs (Intel Xeon), summing to 40 s.", "r²SCAN+SOC single point with band energies (4 atoms, 196 k-points, with a search for the band edges over many further k-points): 6 s on 16 vCPUs (AMD EPYC).", "Together these used 5.5 vCPU-minutes."]}}